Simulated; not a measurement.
{"formula": "ZrSn2F8", "space_group": "C2/m", "property": "band gap", "method": {"name": "HSE06, without phonons or spin–orbit coupling, but for the values that name the coupling", "program": "dft"}, "notes": ["HSE06's band edges were sought on its k-mesh, at points where the ground state's bands lie at or near their edges, and where its own levels pointed to a narrower gap. So a place that symmetry doesn't fix is usually taken from those bands, and is only rough.", "The change that spin–orbit coupling makes to the gap is from HSE06 made self-consistent with it.", "Coordinates of k are in the reciprocal axes of the conventional cell."], "values": {"band_gap_eV": 5.06, "gap_type": "indirect", "valence_top_at": "near k = (0.99, 0.39, −0.5)", "conduction_bottom_at": "Γ", "least_direct_gap_eV": 5.11, "least_direct_gap_at": "Γ", "band_gap_with_spin_orbit_eV": 5.03, "least_direct_gap_with_spin_orbit_eV": 5.09}, "structure": {"cell": {"a": 14.858, "b": 3.859, "c": 5.583, "beta": 112}, "sites": [["Zr", "2a", 0, 0, 0], ["Sn", "4i", 0.3248, 0, 0.3523], ["F", "4i", 0.0959, 0, 0.3922], ["F", "4i", 0.1278, 0, 0.9545], ["F", "4i", 0.2803, 0, 0.6779], ["F", "4i", 0.5013, 0, 0.7978]], "relaxed_in": "r²SCAN+rVV10", "starting_structure": "a calculated one from the Alexandria database"}, "ground_state": {"method": "r²SCAN+rVV10", "program": "dft", "energy_above_hull_meV_per_atom": 75, "band_gap_eV": 4.14, "band_gap_with_spin_orbit_eV": 4.12, "magnetic_order": "none"}, "notes_on_the_results": {"notes": ["The remaining notes are on the crystal's structure and ground state.", "Another structure of this formula, one from Alexandria in space group C2/m too but with its atoms arranged differently, lies 26 meV per atom below the crystal."], "on_the_method": {"known_error": "In our tests on ten ionic halides to which it gave 4 to 6 eV, HSE06 was 1.1 to 2.6 eV narrower than the measured band gap."}}, "run_times": {"this_property": ["HSE06 single point with band energies, 2 runs (11 atoms): 10 s (36 k-points, bands at 1 k-point) and 15 s (48 k-points, bands at 5 k-points) on 16 vCPUs (AMD EPYC).", "HSE06+SOC single point with band energies (11 atoms, 36 k-points, bands at 1 k-point): 40 s on 16 vCPUs (AMD EPYC).", "Together these used 17 vCPU-minutes."]}}